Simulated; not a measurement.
{"formula": "Ba2Ni", "space_group": "C2/m", "property": "Bader charges", "method": {"name": "r²SCAN+rVV10, with Bader's analysis of the density", "program": "our DFT code", "known_error": "In our tests on over 100 crystals, our DFT code's and VASP's mean charges of an element differed by 0.01 e in the median, and by about 0.3 e at most, in perchlorates, where our DFT code's match a calculation with all the electrons."}, "notes": ["Sites are numbered by element in the order of the structure's list, and are given only where an element's atoms differ by 0.05 e or more.", "A Bader charge is not an oxidation state: in a salt it's usually smaller, and in an alloy it also counts how the atoms share the space.", "Our own script averages the atoms' charges, and gives any maximum of the density on a bond between two like atoms of a non-metal or metalloid to those atoms.", "Electrons between the atoms, as in an electride, count as an atom's unless the density has a maximum there.", "The remaining notes are on the crystal's structure and ground state.", "r²SCAN+rVV10 can give a metal moments that are too large, or that the real one lacks, and can choose the wrong order."], "caution": "The crystal's structure or ground state is in some doubt; see the notes after the results.", "structure": {"cell": {"a": 16.408, "b": 4.314, "c": 7.552, "beta": 103.13}, "sites": [["Ba", "4i", 0.094, 0, 0.2698], ["Ba", "4i", 0.3389, 0, 0.2312], ["Ni", "4i", 0.2563, 0, 0.5522]], "relaxed_in": "r²SCAN+rVV10", "starting_structure": "a calculated one from the Alexandria database"}, "values": {"mean_charges_e": {"Ba": 0.55, "Ni": -1.05}, "charges_of_unlike_sites_e": {"Ba1": 0.51, "Ba2": 0.59}, "mean_basin_volumes_Å3": {"Ba": 50.4, "Ni": 28.1}, "electrons_outside_the_atoms_per_formula_unit": null}, "ground_state": {"method": "r²SCAN+rVV10", "program": "our DFT code", "energy_above_hull_meV_per_atom": null, "magnetic_order": "antiferromagnetic"}, "notes_on_the_results": {"notes": ["The density has maxima away from the nuclei, whose electrons belong to no atom.", "Some maxima of the density away from the nuclei are so faint that a small change of the density could remove them, so we give no value for the electrons outside the atoms. Summed over a formula unit's atoms, the charges equal the number of those electrons, so the mean charges share that doubt.", "The remaining notes are on the crystal's structure and ground state.", "Learned potentials relaxed some other structures of this formula and put them higher, and DFT didn't calculate them, so one may still be lower."]}, "run_times": {"this_property": ["Our DFT code, r²SCAN+rVV10 single point with Bader charges (12 atoms, 196 k-points, spin-polarised): 89 s on 16 vCPUs (Intel Xeon)."]}}